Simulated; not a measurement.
{"formula": "CuH", "space_group": "P6_3mc", "property": "the elastic constants, and the bulk, shear and Young's moduli", "method": {"name": "small strains, starting from the crystal as relaxed in vdW-DF3-opt2", "program": "VASP 6.6.1", "run_in": "vdW-DF3-opt2", "as_run": ["VASP strained the relaxed crystal, in vdW-DF3-opt2."], "in_general": "The cell is strained slightly along each independent direction, its atoms are relaxed, and the elastic constants are read from the stresses, in the ground state's own method and magnetic order. The moduli are Hill's means for a dense polycrystal at 0 K. They say how a perfect crystal gives at first, and nothing of when it yields or breaks. Our DFT code, VASP or ABINIT gives the forces and stresses, and our own scripts fit the constants to them. Outside our DFT code they also relax the atoms, and they correct VASP's stress for its cutoff."}, "notes": ["VASP strained the relaxed crystal, in vdW-DF3-opt2."], "values": {"bulk_modulus_in_GPa": 112, "shear_modulus_in_GPa": 33, "Young's_modulus_in_GPa": 90}, "structure": {"cell": {"a": 2.844, "c": 4.568}, "sites": [["Cu", "2b", "1/3", "2/3", 0], ["H", "2b", "1/3", "2/3", 0.3799]], "relaxed_in": "vdW-DF3-opt2", "starting_structure": "a measured one from the Crystallography Open Database"}, "notes_on_the_results": {"notes": ["Elastic constants in GPa (atoms relaxed under strains of about 1%, x along a and y in the plane of a and b): C₁₁ = 157, C₁₂ = 91.9, C₁₃ = 89.4, C₃₃ = 154, C₄₄ = 33.3.", "A polycrystal, by Hill's mean: bulk modulus 112 GPa, shear modulus 32.9 GPa, Young's modulus 89.9 GPa, Poisson's ratio 0.37."]}, "run_times": {"this_calculation": ["The learned potential PET-OMat, finite-difference Hessian to precondition DFT's relaxation, 4 runs (4 atoms): 11 to 12 s each on 4 vCPUs (AMD EPYC), summing to 46 s.", "VASP, vdW-DF3-opt2 relaxation in a fixed cell for the elastic constants, 4 runs (4 atoms, 2,025 k-points): from 41 s (3 steps) to 4.5 min (4 steps) on 16 vCPUs, summing to 8.9 min.", "Together these used 2.4 vCPU-hours."]}}